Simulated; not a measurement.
{"formula": "ZnIn2Te2Se2", "space_group": "P1", "property": "lattice thermal conductivity", "of": {"temperature_K": 300}, "method": {"name": "the phonons' Boltzmann equation with three-phonon, four-phonon and isotope scattering, and wave-like tunnelling between branches, on forces from r²SCAN+rVV10", "program": "The DFT code, phono3py 4.13 and FourPhonon 1.3, with our own scripts for the force constants", "known_error": "In our test of r²SCAN near 300 K on 44 crystals that are bonded in three dimensions, it lay typically 13% above single crystals' measured values and 50% above polycrystals', and one in ten was off by a factor of 2."}, "notes": ["Te and Se are ordered here on sites with like surroundings, over which a real sample may mix them at random. The conductivity is the ordered model's. Scattering by disorder is left out, so the disordered alloy's may be several times lower, above all where it mixes unlike masses.", "The conductivity is a mean over directions, for the perfect lattice as it is at 0 K, whether or not that survives to this temperature.", "The force constants were fitted to the forces in 296 randomly displaced supercells, with Born charges found by perturbation theory with r²SCAN.", "The strongest bonds set the cubic forces' share, which says little of a loosely held atom.", "The carriers' medians are weighted by the heat that each mode carries, and that of the free path needn't be the product of the other two. These medians follow whichever modes still carry the heat, so more scattering can raise them.", "Branches are counted from the lowest at each wavevector.", "The phonons' mesh has 1,521 wavevectors, and a listed mode's share of the heat is that of all its equivalent wavevectors together. The modes nearest Γ also stand for the longer waves that the mesh misses, so their shares, and those of the lowest frequencies, depend on the mesh.", "Tunnelling between branches is in the conductivity, and is left out of the shares of the heat and of the medians.", "The grains' walls are taken to scatter every phonon. The values by axis within one grain include tunnelling.", "An element's sites are numbered in the order in which the structure lists them.", "Wavevectors q are in the reciprocal axes of the conventional cell.", "The values leave out spin–orbit coupling.", "The remaining notes are on the crystal's structure and ground state.", "The gap in r²SCAN+rVV10 is typically 20 to 30% too narrow, by our tests.", "With spin–orbit coupling a gap in r²SCAN+rVV10 is usually too narrow, so it needn't be nearer the real one than the gap without."], "structure": {"cell": {"a": 5.873, "b": 5.975, "c": 7.273, "alpha": 113.28, "beta": 113.78, "gamma": 89.95}, "sites": [["Zn", "1a", 0, 0, 0], ["In", "1a", 0.5018, 0.4708, 0.0062], ["In", "1a", 0.7307, 0.2332, 0.5034], ["Te", "1a", 0.1323, 0.6365, 0.7302], ["Te", "1a", 0.9264, 0.8531, 0.2739], ["Se", "1a", 0.344, 0.367, 0.2568], ["Se", "1a", 0.6118, 0.0805, 0.7504]], "relaxed_in": "r²SCAN+rVV10", "starting_structure": "a calculated one from the Open Quantum Materials Database"}, "values": {"conductivity_W_per_m_K": 4.3, "conductivity_by_axis_W_per_m_K": {"a": 3.9, "b": 4.4, "c": 4.6}, "principal_conductivities_W_per_m_K": [3.8, 4.2, 4.8], "isotopically_pure_conductivity_W_per_m_K": 4.3, "conductivity_in_100_nm_grains_W_per_m_K": 2.3, "conductivity_by_axis_within_one_100_nm_grain_W_per_m_K": {"a": 2.2, "b": 2.4, "c": 2.5}, "frequency_below_which_heat_is_carried_in_100_nm_grains_cm-1": {"50%": 37, "90%": 66}, "percent_of_heat_by_the_lowest_three_branches_in_100_nm_grains": 77, "lattice_thermal_diffusivity_mm2_per_s": 3.2, "isochoric_heat_capacity_MJ_per_m3_K": 1.33, "heat_carriers": {"median_free_path_nm": 79, "median_speed_km_per_s": 1.7, "median_lifetime_ps": 40, "percent_of_heat_capacity_that_carries_half_the_heat": 1.2}, "frequency_below_which_heat_is_carried_cm-1": {"50%": 30, "90%": 56}, "percent_of_heat_by_frequency_cm-1": {"0 to 10": 6, "10 to 20": 21, "20 to 30": 23, "30 to 40": 23, "40 to 50": 13, "50 to 60": 6, "60 to 70": 4, "over 70": 4}, "percent_of_heat_by_branch": {"1": 33, "2": 28, "3": 26, "4": 3, "5": 3, "6": 2, "7 to 21": 5}, "modes_that_carry_the_most_heat": [{"branch": 3, "at": "q = (0, 1/13, 0)", "equivalent_wavevectors": 2, "frequency_cm-1": 14, "speed_km_per_s": 2.9, "lifetime_ps": 200, "percent_of_heat": 1.7}, {"branch": 1, "at": "q = (0, 1/13, 0)", "equivalent_wavevectors": 2, "frequency_cm-1": 8, "speed_km_per_s": 2.1, "lifetime_ps": 360, "percent_of_heat": 1.7}, {"branch": 1, "at": "q = (1/13, 0, 0)", "equivalent_wavevectors": 2, "frequency_cm-1": 7, "speed_km_per_s": 2.0, "lifetime_ps": 340, "percent_of_heat": 1.4}, {"branch": 3, "at": "q = (0, 0, 1/9)", "equivalent_wavevectors": 2, "frequency_cm-1": 19, "speed_km_per_s": 3.2, "lifetime_ps": 110, "percent_of_heat": 1.3}, {"branch": 3, "at": "q = (1/13, 0, 0)", "equivalent_wavevectors": 2, "frequency_cm-1": 16, "speed_km_per_s": 3.2, "lifetime_ps": 110, "percent_of_heat": 1.2}, {"branch": 3, "at": "q = (1/13, 0, −1/9)", "equivalent_wavevectors": 2, "frequency_cm-1": 20, "speed_km_per_s": 3.2, "lifetime_ps": 95, "percent_of_heat": 1.2}, {"branch": 3, "at": "q = (0, 1/13, −1/9)", "equivalent_wavevectors": 2, "frequency_cm-1": 22, "speed_km_per_s": 3.5, "lifetime_ps": 78, "percent_of_heat": 1.1}, {"branch": 3, "at": "q = (1/13, −1/13, 0)", "equivalent_wavevectors": 2, "frequency_cm-1": 21, "speed_km_per_s": 3.2, "lifetime_ps": 100, "percent_of_heat": 1.1}], "heat_capacity_weighted_anharmonic_linewidth_percent_of_frequency": 1.1, "cubic_forces_at_classical_thermal_displacements_percent_of_harmonic": 20, "four_phonon_percent_of_heat_carrying_phonons_scattering": 9, "tunnelling_percent_of_conductivity": 1}, "ground_state": {"method": "r²SCAN+rVV10", "program": "dft", "energy_above_hull_meV_per_atom": 10, "magnetic_order": "none"}, "notes_on_the_results": {"notes": ["The direction of the lowest principal value lies 24° from the normal to b and c.", "The conductivity would be 11% higher without four-phonon scattering, and unchanged in the relaxation-time approximation.", "Our own correction for the longest sound waves, which phono3py's mesh samples poorly, gives 10% of the conductivity.", "By the fitted force constants, the lowest optical mode at Γ is 57 cm⁻¹, with 39% of its kinetic energy on In (20% on In2 and 19% on In1), 38% on Te (25% on Te1 and 13% on Te2) and 15% on Se; and the lowest mode of the waves that double the cell, at q = (1/2, 1/2, 0), is 29 cm⁻¹, with 41% of its kinetic energy on In (27% on In2 and 14% on In1), 34% on Te (26% on Te1) and 18% on Se (14% on Se2). Under 40 cm⁻¹ the fit can be off by tens of cm⁻¹, and can hide a weak instability. A mode can be low because its atoms are heavy, so these shares needn't show which atom is held most loosely.", "A separate calculation of its harmonic spectrum, by frozen waves, found no imaginary mode at its own wavevectors."]}, "run_times": {"this_property": ["Drawing of randomly displaced supercells: 1 s on 4 vCPUs (AMD EPYC).", "r²SCAN+rVV10 single point, 206 runs: from 7 s (28 atoms, 2×2×2 k-mesh) to 19 s (35 atoms, 16 k-points) on 16 vCPUs, summing to 36 min.", "r²SCAN+rVV10 single point, 94 runs (21 atoms): from 11 s (9 k-points) to 26 s (12 k-points) on 4 vCPUs (AMD EPYC), summing to 26 min.", "r²SCAN DFPT permittivity and Born charges with their ground state (7 atoms, 150 k-points, 567-point k-mesh for the density and further k-points of its own for the field's response): 3.6 min on 16 vCPUs (AMD EPYC).", "phono3py and FourPhonon, phonon Boltzmann transport with three-phonon scattering and randomly sampled four-phonon processes, after a fit of force constants to given forces (7 atoms, 1,521 three-phonon q-points): 10 min on 16 vCPUs (AMD EPYC).", "Together these used 15 vCPU-hours."]}}